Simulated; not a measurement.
{"formula": "CuCdAlS3", "space_group": "Cm", "property": "Seebeck coefficient against doping and temperature", "of": {"carriers": "holes"}, "method": {"name": "Boltzmann equation at a constant relaxation time, on r²SCAN's bands with spin–orbit coupling", "program": "The DFT code and BoltzTraP2 26.3.1"}, "notes": ["BoltzTraP2 interpolated the bands from 405 k-points that symmetry leaves distinct, and misses further points near the edges by about 1 meV.", "Each mass is that of one parabolic band with as many holes and the same conductivity or Seebeck coefficient.", "While one sign of carrier conducts, the coefficient depends on how the relaxation time changes with energy, and not on its length. The second set of values has scattering in proportion to the density of states, which in doped crystals missed measurements by more, nearly always falling short, and sometimes had the wrong sign.", "The highest power factor is sought among the dopings of 10¹⁷ to 10²¹ per cm³ that give the coefficient the carriers' own sign, and leave the Fermi level within 0.5 eV of the gap.", "Doping only moves the Fermi level in the static crystal's bands, which is crude at 10²¹ per cm³. Phonon drag and polarons are left out, and whether the crystal can be so doped or so heated isn't calculated.", "The remaining notes are on the crystal's structure and ground state.", "r²SCAN puts Cu's and Ag's filled d levels too high, so such a compound's gap is typically 0.6 to 1.1 eV too narrow, and can close."], "caution": "Some of these results are doubtful; see the notes after them.", "structure": {"cell": {"a": 12.811, "b": 3.834, "c": 5.531, "beta": 115.36}, "sites": [["Cu", "2a", 0, 0, 0], ["Cd", "2a", 0.331, 0, 0.3161], ["Al", "2a", 0.6573, 0, 0.632], ["S", "2a", 0.1497, 0, 0.8632], ["S", "2a", 0.5083, 0, 0.2315], ["S", "2a", 0.8283, 0, 0.6111]], "relaxed_in": "r²SCAN", "starting_structure": "a calculated one, made by putting other elements into a structure from the Materials Project or the Crystallography Open Database and relaxing it with the learned potential PET-OMat"}, "values": {"net_doping_per_cm3": [1e+18, 1e+19, 1e+20, 1e+21], "seebeck_coefficient_microvolt_per_K": {"300 K": [616, 417, 219, 52], "600 K": [678, 480, 282, 95], "900 K": [649, 516, 319, 127]}, "seebeck_coefficient_with_scattering_by_density_of_states_microvolt_per_K": {"300 K": [597, 399, 202, 26], "600 K": [652, 455, 257, 68], "900 K": [-172, 470, 292, 100]}, "seebeck_coefficient_by_axis_microvolt_per_K": {"best conducting": {"300 K": [616, 418, 220, 54], "600 K": [680, 482, 284, 99], "900 K": [690, 519, 322, 130]}, "second": {"300 K": [609, 410, 212, 30], "600 K": [657, 459, 260, 57], "900 K": [505, 484, 288, 86]}, "third": {"300 K": [629, 431, 235, 70], "600 K": [697, 500, 302, 109], "900 K": [-5, 540, 357, 178]}}, "conductivity_over_relaxation_time_1e18_per_ohm_m_s": {"300 K": [0.027, 0.27, 2.7, 22], "600 K": [0.024, 0.24, 2.4, 20], "900 K": [0.022, 0.21, 2.0, 17]}, "conductivity_over_relaxation_time_by_axis_1e18_per_ohm_m_s": {"best conducting": {"300 K": [0.07, 0.7, 6.9, 58], "600 K": [0.062, 0.62, 6.1, 52], "900 K": [0.056, 0.55, 5.4, 47]}, "second": {"300 K": [0.011, 0.11, 1.1, 7.2], "600 K": [0.0086, 0.085, 0.83, 5.7], "900 K": [0.0075, 0.066, 0.64, 4.5]}, "third": {"300 K": [0.00098, 0.0098, 0.098, 1.1], "600 K": [0.00099, 0.0099, 0.1, 0.97], "900 K": [0.0019, 0.0098, 0.097, 0.93]}}, "undoped_seebeck_coefficient_microvolt_per_K": {"600 K": -572, "900 K": -396}, "undoped_seebeck_coefficient_with_scattering_by_density_of_states_microvolt_per_K": {"600 K": -875, "900 K": -580}, "undoped_seebeck_coefficient_by_axis_microvolt_per_K": {"best conducting": {"600 K": -219, "900 K": -144}, "second": {"600 K": -795, "900 K": -564}, "third": {"600 K": -916, "900 K": -627}}, "undoped_conductivity_over_relaxation_time_1e18_per_ohm_m_s": {"600 K": 0.00022, "900 K": 0.012}, "undoped_conductivity_over_relaxation_time_by_axis_1e18_per_ohm_m_s": {"best conducting": {"600 K": 0.00029, "900 K": 0.016}, "second": {"600 K": 0.00019, "900 K": 0.01}, "third": {"600 K": 0.00018, "900 K": 0.0096}}, "undoped_carriers_of_each_sign_per_cm3": {"600 K": 1600000000000000.0, "900 K": 9.2e+16}, "fermi_level_below_the_valence_band_top_eV": {"300 K": [-0.13, -0.07, 0.0, 0.13], "600 K": [-0.3, -0.18, -0.06, 0.12], "900 K": [-0.5, -0.32, -0.13, 0.09]}, "conductivity_mass_in_electron_masses": {"300 K": [1.0, 1.0, 1.0, 1.3], "600 K": [1.2, 1.2, 1.2, 1.4], "900 K": [1.4, 1.4, 1.4, 1.6]}, "seebeck_mass_in_electron_masses": {"300 K": [2.6, 2.6, 2.4, 1.8], "600 K": [2.1, 2.1, 2.0, 1.7], "900 K": [1.9, 1.9, 1.8, 1.6]}, "highest_power_factor_over_relaxation_time_1e10_W_per_m_K2_s": {"300 K": 14, "600 K": 24, "900 K": 32}, "doping_at_that_power_factor_per_cm3": {"300 K": 2e+20, "600 K": 4e+20, "900 K": 5e+20}, "seebeck_coefficient_at_that_power_factor_microvolt_per_K": {"300 K": 171, "600 K": 175, "900 K": 182}, "gap_of_these_bands_eV": 1.08}, "ground_state": {"method": "r²SCAN", "program": "dft", "energy_above_hull_meV_per_atom": 28, "magnetic_order": "none"}, "notes_on_the_results": {"notes": ["The undoped crystal's own electrons and holes change the coefficient by 10 μV/K or more up to 10¹⁸ per cm³ at 900 K, and the second set's often at heavier doping and lower temperature too. Those values hang on the gap, and on giving electrons and holes the same relaxation time. r²SCAN usually makes a gap too narrow. HSE06 gives these bands a gap of 1.93 eV.", "The bands have a gap of 1.08 eV, against a gap of 1.08 eV without spin–orbit coupling.", "Within 0.3 eV of their top, the valence bands have maxima at the zone-boundary point k = (1, 0, 0) (one valley). Here k is in the reciprocal axes of the conventional cell. Valleys with a barrier of under 15 meV between them count as one.", "The undoped values hang on the gap, and the coefficient above all on the assumption that electrons and holes have the same relaxation time. At 600 and 900 K they hold only for a perfect crystal, since a real one's defects can outnumber so few carriers. At 600 K the coefficient can be tens of μV/K off, since the sums count no state over 18 kT from the Fermi level. At 300 K the gap is too wide for the sums to give them.", "The values without an axis are for grains of all orientations side by side. In so low a symmetry the axes are the conductivity's principal ones, which are found anew at each doping and temperature. It can conduct under 5% as well along the third as it does at best, so the coefficient there is of little use, and a few carriers of the other sign can set it."], "on_the_method": {"known_error": "In our only tests with gaps over 1 eV in r²SCAN, on three oxides and TiCoSb, whose gaps reach 2.2 eV, it fell short of all 14 measured coefficients, typically by a third."}}, "run_times": {"this_property": ["r²SCAN+SOC single point with band energies, 3 runs (6 atoms, 64 k-points): from 14 s (bands at 94 k-points) to 22 s (bands at 196 k-points) on 16 vCPUs (AMD EPYC), summing to 57 s.", "BoltzTraP2, band interpolation and Boltzmann transport (6 atoms, 8 bands, 405 irreducible k-points): 7 s on 4 vCPUs (Intel Xeon).", "BoltzTraP2, band interpolation and search for valleys (6 atoms, 8 bands, 405 irreducible k-points): 5 s on 4 vCPUs (Intel Xeon).", "Together these used 16 vCPU-minutes."]}}